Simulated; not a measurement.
{"formula": "Rb4ScPa3Te8", "space_group": "R-3m", "property": "Bader charges", "method": {"name": "r²SCAN+rVV10, with Bader's analysis of the density", "program": "our DFT code", "known_error": "In our tests on over 100 crystals, our DFT code's and VASP's mean charges of an element differed by 0.01 e in the median, and by about 0.3 e at most, in perchlorates, where our DFT code's match a calculation with all the electrons."}, "notes": ["A Bader charge is not an oxidation state: in a salt it's usually smaller, and in an alloy it also counts how the atoms share the space.", "Our own script averages the atoms' charges, and gives any maximum of the density on a bond between two like atoms of a non-metal or metalloid to those atoms.", "The values leave out spin–orbit coupling.", "The remaining notes are on the crystal's structure and ground state.", "Few compounds of Pa have been made, so a missing competing phase is likelier than usual.", "A partly filled 5f shell has several states in r²SCAN, and a calculation can end in one that is up to 0.1 eV per atom above the lowest, with another gap and another ranking of the magnetic orders.", "The ground state's band edges weren't searched for again with spin–orbit coupling, so its gap with that may be too wide. The ground state's two gaps alone don't show whether spin–orbit coupling has inverted the bands.", "r²SCAN+rVV10 can choose the wrong magnetic order, or give one to a crystal that really has none."], "caution": "The crystal's structure or ground state is in some doubt; see the notes after the results.", "values": {"mean_charges_e": {"Rb": 0.76, "Sc": 1.68, "Pa": 1.74, "Te": -1.24}, "mean_basin_volumes_Å3": {"Rb": 29.4, "Sc": 12.7, "Pa": 24.7, "Te": 47.0}}, "structure": {"cell": {"a": 8.828, "c": 25.803}, "sites": [["Rb", "3a", 0, 0, 0], ["Rb", "9e", 0.5, 0, 0], ["Sc", "3b", 0, 0, 0.5], ["Pa", "9d", 0.5, 0, 0.5], ["Te", "6c", 0, 0, 0.2376], ["Te", "18h", 0.1596, 0.8404, 0.5676]], "relaxed_in": "r²SCAN+rVV10", "starting_structure": "a calculated one from the Alexandria database"}, "ground_state": {"method": "r²SCAN+rVV10", "program": "our DFT code", "energy_above_hull_meV_per_atom": 11, "magnetic_order": "antiferromagnetic"}, "notes_on_the_results": {"notes": ["The remaining notes are on the crystal's structure and ground state.", "The ground state's moments on protactinium are the spins alone, without the orbital moments that spin–orbit coupling brings. The real moments on protactinium, and their order, may be quite different, or they may vanish.", "In r²SCAN+rVV10, a gap as narrow as this crystal's is often half the real one, or less."]}, "run_times": {"this_property": ["Our DFT code, r²SCAN+rVV10 single point with Bader charges (32 atoms, 256 k-points, spin-polarised): 9.3 min on 16 vCPUs (Intel Xeon)."]}}